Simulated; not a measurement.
{"formula": "Zr2FeCo3", "space_group": "R-3m", "property": "Bader charges", "method": {"name": "r²SCAN, with Bader's analysis of the density", "program": "our DFT code", "known_error": "In our tests on over 100 crystals, our DFT code's and VASP's mean charges of an element differed by 0.01 e in the median, and by about 0.3 e at most, in perchlorates, where our DFT code's match a calculation with all the electrons."}, "notes": ["A Bader charge is not an oxidation state: in a salt it's usually smaller, and in an alloy it also counts how the atoms share the space.", "Our own script averages the atoms' charges, and gives any maximum of the density on a bond between two like atoms of a non-metal or metalloid to those atoms.", "Electrons between the atoms, as in an electride, count as an atom's unless the density has a maximum there.", "The remaining notes are on the crystal's structure and ground state.", "r²SCAN puts the magnetic metals Cr, Fe and Co too low in energy beside many of their compounds, so one that has been made can seem unstable, most of all where that element is among its competing phases.", "r²SCAN can give a metal moments that are too large, or that the real one lacks, and can choose the wrong order."], "values": {"mean_charges_e": {"Zr": 1.39, "Fe": -0.41, "Co": -0.79}, "mean_basin_volumes_Å3": {"Zr": 14.0, "Fe": 13.8, "Co": 14.6}}, "structure": {"cell": {"a": 5.003, "c": 11.851}, "sites": [["Zr", "6c", 0, 0, 0.3735], ["Fe", "3a", 0, 0, 0], ["Co", "9d", 0.5, 0, 0.5]], "relaxed_in": "r²SCAN", "starting_structure": "a calculated one from the Materials Project"}, "ground_state": {"method": "r²SCAN", "program": "our DFT code", "energy_above_hull_meV_per_atom": 68, "magnetic_order": "ferromagnetic"}, "run_times": {"this_property": ["Our DFT code, r²SCAN single point with Bader charges (6 atoms, 10×10×10 k-mesh, spin-polarised): 1.9 min on 4 vCPUs (Intel Xeon)."]}}